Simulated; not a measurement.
{"formula": "TbPO4", "space_group": "I4_1/amd", "property": "band gap under pressure", "method": {"name": "r²SCAN, from cells of slightly less and more volume with the shape and atoms relaxed, at 0 K", "program": "our DFT code", "known_error": "In our tests of r²SCAN on nine mostly stiff crystals without moments, the gap's dE/d ln V was on average 1.0 eV from the measured one and its dE/dP 7 meV per GPa, though a soft crystal's error per GPa can be many times that; none of those tests used our PAW files with 4f in the core."}, "notes": ["With 4f held in the core, the band edges are those of the other electrons, and the real crystal may have a 4f level between them.", "The remaining notes are on the crystal's structure and ground state.", "Tb is calculated as trivalent, with its 4f electrons held in the core, so their moment and levels are left out. Its PAW file is pslibrary's, regenerated with an added f projector that was set by agreement with VASP.", "Tb's filled 4f level can really lie above the anions' bands, and narrow the gap greatly.", "The gap in r²SCAN is usually too narrow, unless a real 4f level lies inside it."], "caution": "The crystal's structure or ground state is in some doubt; see the notes after the results.", "values": {"gap_slope_with_pressure_meV_per_GPa": 31.0, "gap_slope_with_log_volume_eV": -4.64, "least_direct_gap_slope_with_log_volume_eV": -7.71, "hydrostatic_bulk_modulus_GPa": 150}, "structure": {"origin_choice": 2, "cell": {"a": 6.925, "c": 6.044}, "sites": [["Tb", "4a", 0, 0.75, 0.125], ["P", "4b", 0, 0.25, 0.375], ["O", "16h", 0, 0.0757, 0.2164]], "relaxed_in": "r²SCAN", "starting_structure": "a measured one from the Crystallography Open Database"}, "ground_state": {"method": "r²SCAN", "program": "our DFT code", "energy_above_hull_meV_per_atom": 0, "band_gap_eV": 6.68, "magnetic_order_without_4f_moments": "none"}, "notes_on_the_results": {"notes": ["With 2% less and more volume (steps of 0.02 in ln V), and the shape and atoms relaxed, the pressure changes by +3.18 and −2.81 GPa, which is a bulk modulus of 150 GPa. Each 1% of volume changes a by 0.42% and c by 0.16%.", "The r²SCAN gap changes by +92 meV when squeezed and by −93 meV when stretched, so dE/d ln V is −4.64 eV and dE/dP is 31.0 meV per GPa.", "The least direct gap changes by +153 meV when squeezed and by −155 meV when stretched, so its dE/d ln V is −7.71 eV and its dE/dP is 51.5 meV per GPa.", "The remaining notes are on the crystal's structure and ground state.", "Only estimates put some other structures of this formula higher, so one may still be lower. They rest partly on a stored DFT result in VASP's r²SCAN, shifted by a fit to the scale of our DFT code's r²SCAN, and partly on a structure that a learned potential relaxed, and DFT didn't."]}, "run_times": {"this_property": ["Our DFT code, r²SCAN relaxation in a fixed cell, 5 runs (12 atoms, 256 k-points): from 6 s (2 steps) to 9 s (4 steps) on 16 vCPUs (AMD EPYC), summing to 38 s.", "Our DFT code, r²SCAN single point with band energies, 3 runs (12 atoms, 4×4×4 k-mesh, bands at 40 k-points): 8 to 9 s each on 4 vCPUs (AMD EPYC), summing to 26 s.", "Together these used 12 vCPU-minutes."]}}